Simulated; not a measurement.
{"material": "amorphous SiO₂/largely crystalline HfO₂ with an oxide layer of 75% Pr and 25% Sc", "family": "dipole layers between amorphous silica and largely crystalline hafnia", "design": {"dopant": "Pr", "codopant": "Sc", "share": 25}, "added_cations_1e14_per_cm2": {"Pr": 5.44, "Sc": 1.81}, "method": "Learned potentials made this structure. NEP89 quenched the two films, and PET-MAD relaxed them, and then, with every mass set to 25 u, melted the middle of the stack at 5000 K, held it at 3200 K for 4.5 ps, cooled it to 1400 K in 9 ps and then to 100 K, and relaxed it. r²SCAN in our DFT code at 500 eV (PAW, Γ point, dipole correction) then relaxed it for up to 12 steps, towards 0.12 eV/Å. Atoms tagged 0 stayed where the potentials put them, and those tagged 2 moved as one body. The undoped stacks' and crystalline oxides' values were calculated beforehand in our DFT code, with the same PAW files. A threshold shift is the vacuum step of a blank, which is the same stack with a layer of HfO₂, less this stack's. The learned potential is poor for open 4f shells, so it melted La in place of Pr, and only the DFT relaxation tells the two apart. There Pr is trivalent, with its 4f electrons held in the core, so their levels are left out of the gap.", "check_against_measurements": "This method missed its check: for six elements, differences between mean shifts were 0.32 V off, where 0.25 was allowed and predicting no change gives 0.44. That supports a large change's direction, and not its size. The other quantities are unchecked. No measured shift was compared for Pr. Measured with Sc alone, in other stacks: −0.05 V for a whole film of its oxide, with fixed charge taken out (Adachi et al., ECS Transactions 11(4), 157, 2007).", "limits": "There is no silicon channel, gate metal or fixed charge, and the layer was put at the interface by hand. The potentials have no explicit long-range electrostatics. PET-MAD's energies favour large dipoles more than r²SCAN's do, so it probably exaggerates differences between layers. The slab's free faces can set its gap. The melt's height is fixed by an assumed volume for each oxide, which the added thickness mostly repeats.", "note": "This is one small glass. Its step scatters from glass to glass by 0.6 to 1.2 V, depending on the layer, so only the mean of many is a prediction. A state's shares are as our DFT code divides it among the atoms, and another division would give other shares.", "caution": "Some of these results are doubtful; see the notes after them.", "zero_of_the_shifts": "The blank only adds HfO₂ to HfO₂, which should shift nothing, yet its vacuum step lies 0.26 ± 0.05 V from that of the stack with no layer, for an unknown cause. So the zero of these shifts is unsure by about that much, and those from the blank were mostly more negative than the measured ones.", "threshold_shift_of_all_cells_V": {"mean": -0.651, "standard_error": 0.072, "cells": 128, "mean_from_the_stack_with_no_layer": -0.387}, "r2SCAN": {"vacuum_step_hafnia_less_silica_eV": -0.153, "slab_gap_eV": 3.222, "highest_filled_state_shares": {"Si": 0.0, "O": 0.95, "Hf": 0.05, "Pr": 0.0, "Sc": 0.0}, "lowest_empty_state_shares": {"Si": 0.09, "O": 0.59, "Hf": 0.01, "Pr": 0.29, "Sc": 0.01}, "threshold_shift_V": -1.779, "largest_force_left_eV_per_angstrom": 0.373, "dopants": {"Pr": {"effective_coordination_number": 5.32, "oxygen_bond_angstrom": 2.404, "share_of_its_oxygens_on_Si": 0.48, "share_of_its_oxygens_on_Hf": 0.52}, "Sc": {"effective_coordination_number": 5.15, "oxygen_bond_angstrom": 2.086, "share_of_its_oxygens_on_Si": 0.27, "share_of_its_oxygens_on_Hf": 0.73}}, "Si_O_Si_bridges": 41, "oxygens_on_one_Si": 14, "O_O_bonds": 0}, "structure_from_the_learned_potentials": {"cell_angstrom": [10.5, 10.5, 29.0], "elements": "Si O O O O Si Si O O O Si O Si O O Si Si O Si Si O O O O O O O Si O O Si O O O O O O O Si O Si Si O O Si O Si O O O O Si O O O O Si O O O Si O O Si O O Si O O Si Si Si O Hf Hf O O O O O O O O Hf O Hf O O O O O Hf O Hf O Hf O O O O O Hf Hf O O Hf Hf O O O O O Hf Hf O O O O Hf Hf O O O O Hf Hf O O O O Hf Hf O O Hf Hf O Hf Hf O O O Hf O Pr O Pr O Pr O O Pr O O Sc O O O O O Pr Pr O Sc", "tags": "00000101101101110010101010110010110000110110010101101101111000011010010022122212111111222121212112212111221211122211112212211211122222211221221111111111111111111111", "positions_angstrom": [[2.89, 8.423, 5.654], [7.888, 6.806, 6.002], [8.286, 2.009, 6.981], [9.665, 8.575, 5.506], [4.387, 8.602, 5.079], [0.871, 5.642, 11.399], [6.776, 9.222, 8.536], [4.025, 3.218, 9.819], [3.863, 0.206, 15.206], [8.072, 8.752, 7.672], [0.497, 0.528, 12.923], [1.875, 6.806, 11.952], [1.938, 3.24, 6.721], [7.22, 10.363, 9.58], [0.593, 2.169, 13.304], [8.768, 5.578, 9.833], [1.843, 8.073, 8.195], [3.144, 2.26, 6.242], [3.737, 6.844, 15.642], [1.388, 6.0, 6.196], [6.254, 2.117, 10.424], [4.971, 0.527, 5.489], [3.456, 8.948, 11.691], [1.742, 9.541, 5.297], [3.812, 3.09, 13.601], [8.966, 5.626, 8.19], [8.6, 4.194, 10.578], [10.449, 3.621, 13.725], [0.643, 9.047, 7.654], [0.4, 2.81, 6.417], [10.461, 1.37, 10.135], [2.182, 4.626, 5.958], [7.342, 6.314, 10.559], [6.206, 3.75, 14.655], [7.006, 9.18, 5.244], [5.868, 2.868, 5.933], [1.496, 6.551, 7.727], [10.315, 5.756, 5.898], [3.032, 7.567, 11.059], [6.239, 8.174, 12.051], [8.16, 8.385, 6.077], [7.413, 0.978, 10.761], [8.905, 1.617, 10.597], [10.125, 0.452, 6.026], [8.85, 5.644, 6.567], [1.306, 2.291, 10.399], [0.329, 9.528, 6.116], [2.222, 8.003, 9.721], [4.987, 1.571, 7.993], [10.12, 6.287, 10.52], [4.149, 5.41, 14.966], [9.874, 1.693, 6.998], [0.327, 0.234, 11.301], [7.111, 0.451, 12.263], [2.157, 7.042, 5.219], [6.022, 8.083, 9.357], [5.98, 7.297, 10.728], [1.937, 4.749, 10.571], [2.176, 6.814, 16.312], [5.635, 9.435, 7.409], [4.702, 1.822, 6.4], [6.578, 3.609, 8.295], [3.113, 8.473, 7.271], [4.573, 3.812, 14.833], [9.845, 10.233, 13.764], [1.97, 3.516, 8.306], [2.371, 3.397, 9.825], [10.328, 1.296, 8.483], [8.047, 4.34, 6.103], [5.437, 2.673, 9.123], [7.188, 3.207, 6.825], [5.518, 9.542, 5.795], [3.557, 2.062, 22.094], [0.056, 0.592, 23.487], [0.761, 5.255, 16.734], [7.053, 2.061, 22.098], [5.302, 4.549, 23.863], [5.308, 6.99, 23.914], [5.402, 8.587, 20.258], [5.309, 9.798, 23.86], [5.933, 1.028, 19.239], [5.454, 5.894, 20.258], [8.825, 8.597, 20.118], [5.193, 9.604, 16.402], [1.953, 0.148, 13.56], [10.454, 4.632, 19.878], [0.054, 4.59, 21.906], [0.051, 7.313, 22.101], [0.062, 9.841, 21.902], [6.016, 0.973, 16.578], [1.809, 9.796, 23.858], [5.329, 7.244, 18.787], [3.554, 4.59, 21.908], [3.799, 4.507, 19.638], [0.055, 2.064, 22.1], [6.996, 4.716, 19.734], [1.612, 8.752, 20.23], [3.555, 7.311, 22.104], [8.803, 4.549, 23.862], [9.393, 6.175, 16.686], [7.059, 7.309, 22.095], [1.803, 2.459, 18.081], [2.032, 7.858, 18.561], [3.384, 6.516, 19.05], [1.809, 1.737, 23.91], [3.558, 0.591, 23.485], [5.415, 2.446, 17.935], [8.801, 6.994, 23.921], [6.506, 9.432, 14.794], [3.292, 9.094, 17.499], [8.867, 3.294, 20.205], [3.561, 9.836, 21.903], [7.055, 5.843, 23.491], [8.803, 3.179, 22.389], [7.394, 3.365, 17.977], [10.395, 3.664, 17.988], [4.114, 2.897, 16.095], [0.597, 6.266, 18.713], [7.054, 0.594, 23.489], [8.804, 8.429, 22.386], [3.605, 2.387, 18.803], [1.802, 4.546, 23.862], [8.809, 9.802, 23.854], [8.834, 5.808, 19.969], [9.0, 2.114, 18.352], [1.804, 8.427, 22.386], [6.387, 9.013, 17.964], [0.474, 1.256, 19.054], [5.448, 3.379, 20.267], [5.303, 1.742, 23.916], [5.304, 3.181, 22.389], [5.308, 8.427, 22.387], [1.799, 6.988, 23.916], [7.056, 9.839, 21.906], [0.05, 5.842, 23.492], [6.846, 9.966, 19.759], [1.801, 3.705, 20.172], [1.806, 3.179, 22.386], [3.552, 5.841, 23.494], [0.221, 8.851, 17.994], [8.803, 1.742, 23.916], [7.056, 4.587, 21.907], [10.409, 9.938, 19.765], [2.299, 4.375, 17.642], [8.071, 8.464, 13.372], [5.023, 7.185, 16.626], [7.349, 4.512, 12.488], [8.617, 0.46, 19.39], [4.698, 9.943, 13.069], [9.039, 1.403, 16.532], [0.695, 4.111, 15.075], [1.709, 9.538, 15.713], [7.162, 6.425, 18.307], [5.216, 4.572, 18.061], [2.734, 1.851, 14.785], [8.852, 3.39, 13.874], [4.447, 6.67, 10.836], [3.692, 8.171, 14.712], [7.701, 6.294, 13.911], [0.199, 4.788, 12.603], [7.171, 5.504, 16.168], [7.673, 1.368, 14.916], [1.667, 1.341, 16.413], [9.136, 7.186, 18.571]]}, "structure_after_r2SCAN": {"cell_angstrom": [10.5, 10.5, 29.0], "elements": "Si O O O O Si Si O O O Si O Si O O Si Si O Si Si O O O O O O O Si O O Si O O O O O O O Si O Si Si O O Si O Si O O O O Si O O O O Si O O O Si O O Si O O Si O O Si Si Si O Hf Hf O O O O O O O O Hf O Hf O O O O O Hf O Hf O Hf O O O O O Hf Hf O O Hf Hf O O O O O Hf Hf O O O O Hf Hf O O O O Hf Hf O O O O Hf Hf O O Hf Hf O Hf Hf O O O Hf O Pr O Pr O Pr O O Pr O O Sc O O O O O Pr Pr O Sc", "tags": "00000101101101110010101010110010110000110110010101101101111000011010010022122212111111222121212112212111221211122211112212211211122222211221221111111111111111111111", "positions_angstrom": [[2.89, 8.423, 5.654], [7.888, 6.806, 6.002], [8.286, 2.009, 6.981], [9.665, 8.575, 5.506], [4.387, 8.602, 5.079], [0.96, 5.669, 11.378], [6.776, 9.222, 8.536], [4.063, 3.225, 9.8], [4.429, 0.122, 14.903], [8.072, 8.752, 7.672], [0.714, 0.463, 12.77], [1.954, 6.838, 11.944], [1.938, 3.24, 6.721], [7.23, 10.373, 9.549], [0.469, 2.091, 12.998], [8.86, 5.521, 9.804], [1.843, 8.073, 8.195], [3.144, 2.26, 6.242], [4.476, 6.756, 15.315], [1.388, 6.0, 6.196], [6.333, 2.115, 10.381], [4.971, 0.527, 5.489], [3.604, 8.985, 11.572], [1.742, 9.541, 5.297], [4.392, 2.967, 13.3], [8.966, 5.626, 8.19], [8.9, 4.082, 10.427], [10.862, 3.555, 13.716], [0.643, 9.047, 7.654], [0.4, 2.81, 6.417], [10.559, 1.36, 10.11], [2.182, 4.626, 5.958], [7.394, 6.103, 10.521], [6.756, 3.563, 14.436], [7.006, 9.18, 5.244], [5.868, 2.868, 5.933], [1.496, 6.551, 7.727], [10.315, 5.756, 5.898], [3.138, 7.588, 11.034], [6.478, 8.066, 11.935], [8.16, 8.385, 6.077], [7.5, 0.996, 10.699], [9.01, 1.571, 10.615], [10.125, 0.452, 6.026], [8.85, 5.644, 6.567], [1.376, 2.307, 10.387], [0.329, 9.528, 6.116], [2.262, 7.958, 9.705], [4.987, 1.571, 7.993], [10.149, 6.317, 10.568], [4.766, 5.316, 14.602], [9.874, 1.693, 6.998], [0.507, 0.15, 11.148], [7.267, 0.459, 12.194], [2.157, 7.042, 5.219], [6.15, 7.985, 9.318], [6.081, 7.161, 10.675], [2.007, 4.793, 10.523], [2.944, 6.721, 16.042], [5.635, 9.435, 7.409], [4.702, 1.822, 6.4], [6.578, 3.609, 8.295], [3.113, 8.473, 7.271], [5.122, 3.698, 14.552], [10.071, 10.121, 13.575], [1.97, 3.516, 8.306], [2.421, 3.415, 9.812], [10.328, 1.296, 8.483], [8.047, 4.34, 6.103], [5.462, 2.672, 9.121], [7.188, 3.207, 6.825], [5.518, 9.542, 5.795], [4.5, 1.923, 21.742], [0.999, 0.453, 23.135], [1.635, 5.092, 16.434], [7.996, 1.923, 21.746], [6.245, 4.41, 23.511], [6.251, 6.851, 23.562], [6.365, 8.448, 19.913], [6.252, 9.66, 23.508], [7.077, 0.944, 18.94], [6.367, 5.769, 19.899], [9.732, 8.465, 19.719], [5.86, 9.528, 16.144], [2.183, 0.228, 13.421], [11.367, 4.492, 19.546], [0.997, 4.451, 21.554], [0.994, 7.174, 21.749], [1.005, 9.702, 21.55], [6.612, 0.914, 16.293], [2.752, 9.657, 23.506], [6.227, 7.129, 18.428], [4.497, 4.451, 21.556], [4.691, 4.417, 19.297], [0.998, 1.925, 21.748], [7.94, 4.626, 19.423], [2.524, 8.585, 19.89], [4.498, 7.172, 21.752], [9.746, 4.41, 23.51], [10.29, 5.977, 16.344], [8.002, 7.17, 21.743], [2.732, 2.345, 17.79], [2.897, 7.689, 18.225], [4.29, 6.405, 18.735], [2.752, 1.599, 23.558], [4.5, 0.453, 23.133], [6.333, 2.323, 17.761], [9.744, 6.855, 23.569], [7.09, 9.404, 14.517], [4.077, 9.02, 17.2], [9.789, 3.185, 19.879], [4.504, 9.697, 21.551], [7.998, 5.704, 23.138], [9.746, 3.04, 22.037], [8.33, 3.278, 17.656], [11.296, 3.497, 17.661], [4.583, 2.824, 15.807], [1.47, 6.127, 18.371], [7.997, 0.455, 23.137], [9.747, 8.29, 22.034], [4.518, 2.214, 18.535], [2.745, 4.407, 23.51], [9.752, 9.663, 23.502], [9.759, 5.694, 19.629], [9.898, 1.945, 18.076], [2.747, 8.288, 22.034], [7.19, 8.938, 17.59], [1.413, 1.127, 18.761], [6.384, 3.262, 19.884], [6.246, 1.603, 23.564], [6.247, 3.042, 22.036], [6.251, 8.288, 22.035], [2.742, 6.849, 23.564], [7.998, 9.7, 21.553], [0.993, 5.703, 23.14], [7.847, 9.779, 19.41], [2.718, 3.574, 19.846], [2.749, 3.041, 22.034], [4.495, 5.702, 23.142], [1.115, 8.734, 17.628], [9.746, 1.603, 23.564], [7.999, 4.448, 21.555], [11.354, 9.817, 19.439], [3.178, 4.301, 17.412], [8.467, 8.364, 13.071], [5.76, 7.087, 16.288], [7.948, 4.42, 12.511], [9.601, 0.375, 19.259], [5.144, 9.859, 12.853], [9.729, 1.078, 16.356], [1.569, 3.832, 14.761], [2.378, 9.443, 15.51], [8.059, 6.327, 17.964], [6.092, 4.44, 17.669], [3.289, 1.796, 14.554], [9.341, 3.548, 14.316], [4.519, 6.636, 10.801], [4.343, 8.082, 14.402], [8.221, 6.241, 13.771], [0.306, 4.76, 12.576], [8.037, 5.155, 15.947], [8.301, 1.189, 14.722], [2.334, 1.189, 16.194], [10.032, 7.045, 18.198]]}, "notes_on_the_results": {"known_limit": "Where our DFT code holds a lanthanide's 4f shell in the core, it uses pslibrary's PAW files with an added f projector. That projector was set by agreement with VASP, so a repeat in VASP isn't wholly independent. "}, "run_times": ["melt and quench of 2 cells with the learned potential PET-MAD, 64 runs (164 atoms): 2,229 to 6,141 s each on 4 vCPUs (AMD EPYC, Intel Xeon).", "r²SCAN relaxation in our DFT code, 128 runs (164 atoms): 141 to 1,591 s each on 16 vCPUs (AMD EPYC, Intel Xeon).", "HSE06 single point in our DFT code, 4 runs (164 atoms): 401 to 1,098 s each on 16 vCPUs (AMD EPYC, Intel Xeon)."]}